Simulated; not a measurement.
{"material": "amorphous Si₅₅Al₃₀Zn₁₅ oxide", "family": "silicate glasses and oxynitrides", "design": {"base": "Si", "second": "Al", "second_percent": 30, "third": "Zn", "third_percent": 15, "fourth": null, "fourth_percent": 0, "nitrogen": 0}, "nominal_atomic_percent": {"Al": 11.11, "O": 62.96, "Si": 20.37, "Zn": 5.56}, "method": "One cell of this glass, which learned potentials quenched from the melt and DFT then relaxed. One cell's values scatter about the glass's. Springs kept the hot anions from pairing. So fast a quench leaves more disorder than a real glass has, and the composition may really crystallise or unmix. VASP then calculated the cells in r²SCAN+rVV10 at one k-point, without spin. A cell counts as relaxed if no force is over 0.15 eV/Å. A learned potential proposes how the ions follow a strain or a field, and directions in which it slides are pinned. That can leave one cell's modulus a fifth too high. The moduli are Voigt's averages, an upper bound. Neighbours are counted within 1.32 times the cation's usual distance to its three nearest anions, and their means are over the cations. The mean bond length averages each kind of bond's median. The formation energy is from the elements' crystals and molecules, whose runs had their own cutoff and k-meshes, with no correction. The electrons' responses are plain r²SCAN's. The spectrum is of independent electrons on a finer mesh, with the empty bands raised by HSE06's shift. Tauc's line is fitted where α is 30,000 to 200,000 per cm, and no gap is given where it ends well below the cells' lowest transitions. The index is at 633 nm, from ε∞ in a finite field, with that spectrum's dispersion.", "check_against_measurements": {"summary": "Against measurements on dense films and bulk glasses of oxides and oxynitrides, this method's mean error, and its root-mean-square error in a change, were: density 1% low and 5% (45 cases); Young's modulus 18% low and 21% (29 cases); index 1% high and 3% (34 cases); dielectric constant κ 3% low and 37% (76 cases); Tauc gap 13% low and 23% (31 cases, and 1 with no value). Over amorphous materials of all sorts, they were 1% high and 2% for 50 bond lengths, and 1% high and 13% for 53 coordination numbers. No formation energy or thermal conductivity was compared.", "properties": {"density": {"bar": "met", "least_change_taken_as_resolved": "12%"}, "Young's modulus": {"bar": "missed, with an error in a change of 21% (23% among films), against a bar of 11% and 64% for predicting no change", "least_change_taken_as_resolved": "26%"}, "refractive index": {"bar": "missed, with an error in a change of 4.1% among films, against a bar of 3.5% and 19% for predicting no change", "least_change_taken_as_resolved": "7%"}, "dielectric constant κ": {"bar": "missed, with an error in a change of 37% (45% among films), against a bar of 15% and 90% for predicting no change", "least_change_taken_as_resolved": "45%"}, "Tauc gap": {"bar": "missed, with an error in a change of 23%, against a bar of 9% and 39% for predicting no change", "least_change_taken_as_resolved": "26%"}, "mean bond length": {"bar": "missed, with an error in a change of 2.7% among films, against a bar of 2% and 22% for predicting no change", "least_change_taken_as_resolved": "4%"}, "mean coordination number": {"bar": "missed, with an error in a change of 13% (15% among films), against a bar of 10% and 69% for predicting no change", "least_change_taken_as_resolved": "17%"}}}, "atoms_in_the_cell": {"Al": 10, "O": 60, "Si": 20, "Zn": 5}, "density_g_per_cm3": 2.692, "youngs_modulus_gpa": 76.132, "mean_coordination": 4.086, "mean_bond_length_angstrom": 1.721, "formation_energy_ev_per_atom": -2.867, "static_dielectric_constant": 6.011, "refractive_index": 1.54, "bulk_modulus_gpa": 47.291, "shear_modulus_gpa": 30.905, "electronic_dielectric_constant": 2.342, "hse06_gap_between_levels_at_gamma_ev": 5.747, "failures": [], "structure_from_the_learned_potential": {"cubic_cell_side_angstrom": 10.996, "positions_angstrom": {"Al": [[10.594, 3.082, 1.743], [5.244, 6.929, 2.249], [0.835, 0.088, 1.706], [2.266, 5.591, 7.512], [7.599, 2.6, 6.712], [0.5, 7.308, 10.093], [8.817, 0.726, 2.786], [7.411, 5.264, 4.998], [9.825, 8.61, 7.412], [0.836, 7.991, 2.482]], "O": [[7.369, 1.44, 10.778], [10.397, 5.134, 5.414], [2.248, 8.646, 3.467], [6.034, 4.427, 4.137], [3.27, 8.795, 7.404], [0.56, 6.808, 3.737], [10.359, 6.034, 10.257], [3.815, 8.175, 9.935], [6.593, 1.207, 7.871], [5.885, 8.569, 7.141], [10.548, 7.699, 6.153], [9.035, 0.719, 4.493], [5.208, 0.609, 1.099], [10.989, 2.725, 4.97], [10.834, 8.833, 9.034], [5.519, 4.278, 9.764], [9.472, 9.147, 0.102], [2.626, 10.401, 1.333], [4.407, 8.476, 2.171], [8.36, 10.138, 2.285], [8.319, 8.013, 7.958], [6.896, 7.3, 2.41], [8.319, 3.648, 5.273], [6.293, 1.909, 5.584], [4.209, 2.251, 7.214], [9.065, 1.661, 6.931], [4.283, 6.248, 3.717], [3.8, 4.273, 5.523], [8.449, 5.532, 1.077], [9.636, 3.634, 3.046], [10.175, 1.298, 1.666], [1.2, 3.676, 1.831], [4.265, 8.746, 4.946], [4.07, 10.86, 3.346], [1.712, 6.878, 8.81], [8.47, 5.797, 3.761], [2.109, 3.882, 7.415], [9.897, 3.526, 0.167], [8.166, 4.623, 9.626], [9.495, 7.617, 2.193], [10.957, 9.573, 2.291], [6.916, 3.985, 7.479], [1.7, 6.29, 5.967], [2.95, 1.796, 1.629], [3.832, 6.304, 7.791], [9.256, 10.17, 6.795], [1.147, 0.854, 3.313], [5.114, 5.785, 0.993], [3.383, 4.006, 0.332], [1.234, 7.714, 0.719], [0.571, 10.777, 10.931], [6.467, 6.372, 8.598], [7.329, 1.659, 2.42], [0.321, 0.397, 5.816], [7.074, 6.531, 6.052], [3.634, 3.836, 2.975], [5.764, 3.199, 1.124], [9.53, 0.238, 9.437], [4.744, 10.813, 6.429], [2.414, 2.014, 5.386]], "Si": [[9.235, 5.007, 10.758], [3.285, 7.61, 8.573], [3.78, 0.451, 1.829], [10.406, 10.058, 10.114], [9.876, 3.825, 4.612], [0.191, 6.53, 5.282], [4.416, 4.662, 4.094], [9.698, 0.505, 5.949], [1.011, 1.465, 4.782], [3.754, 9.273, 3.442], [9.44, 9.154, 1.713], [4.564, 9.225, 6.522], [4.978, 4.373, 0.276], [6.745, 4.806, 8.847], [6.418, 1.716, 1.0], [2.748, 3.391, 1.683], [6.963, 7.356, 7.418], [3.074, 3.082, 6.412], [5.386, 1.239, 6.79], [8.279, 6.512, 2.359]], "Zn": [[8.108, 0.156, 8.199], [6.784, 2.651, 3.898], [9.211, 1.732, 10.674], [3.01, 8.688, 0.504], [2.851, 7.145, 4.729]]}}, "structure_relaxed_by_dft": {"cubic_cell_side_angstrom": 10.933, "positions_angstrom": {"Al": [[10.531, 3.057, 1.737], [5.226, 6.89, 2.237], [0.851, 0.084, 1.687], [2.256, 5.55, 7.486], [7.547, 2.575, 6.677], [0.499, 7.255, 10.035], [8.761, 0.722, 2.755], [7.372, 5.238, 5.029], [9.774, 8.572, 7.381], [0.8, 7.931, 2.469]], "O": [[7.347, 1.428, 10.673], [10.325, 5.082, 5.428], [2.219, 8.599, 3.444], [6.006, 4.424, 4.141], [3.219, 8.75, 7.37], [0.558, 6.736, 3.72], [10.265, 6.009, 10.156], [3.842, 8.116, 9.884], [6.564, 1.214, 7.818], [5.839, 8.563, 7.137], [10.46, 7.653, 6.116], [8.982, 0.738, 4.46], [5.184, 0.588, 1.051], [0.031, 2.716, 4.918], [10.805, 8.772, 8.973], [5.43, 4.25, 9.656], [9.426, 9.101, 0.084], [2.616, 10.309, 1.314], [4.392, 8.433, 2.161], [8.289, 10.07, 2.27], [8.269, 8.025, 7.979], [6.877, 7.26, 2.409], [8.262, 3.606, 5.244], [6.232, 1.906, 5.538], [4.19, 2.273, 7.229], [9.029, 1.671, 6.901], [4.234, 6.2, 3.667], [3.746, 4.262, 5.506], [8.416, 5.471, 1.095], [9.545, 3.588, 3.025], [10.125, 1.278, 1.649], [1.186, 3.674, 1.883], [4.24, 8.701, 4.921], [4.046, 10.827, 3.316], [1.722, 6.815, 8.781], [8.44, 5.764, 3.785], [2.061, 3.845, 7.411], [9.876, 3.504, 0.145], [8.079, 4.554, 9.586], [9.472, 7.56, 2.176], [10.892, 9.524, 2.269], [6.873, 4.002, 7.389], [1.683, 6.252, 5.955], [2.908, 1.776, 1.533], [3.832, 6.262, 7.725], [9.185, 10.107, 6.741], [1.18, 0.834, 3.287], [5.104, 5.77, 0.96], [3.326, 4.032, 0.33], [1.225, 7.643, 0.719], [0.593, 10.731, 10.856], [6.432, 6.364, 8.584], [7.283, 1.656, 2.379], [0.33, 0.382, 5.789], [7.055, 6.55, 6.038], [3.652, 3.746, 2.965], [5.716, 3.18, 1.075], [9.496, 0.238, 9.352], [4.667, 10.776, 6.401], [2.433, 1.975, 5.376]], "Si": [[9.173, 4.964, 10.687], [3.284, 7.557, 8.527], [3.756, 0.446, 1.781], [10.376, 10.005, 10.038], [9.815, 3.79, 4.59], [0.179, 6.476, 5.268], [4.386, 4.624, 4.079], [9.642, 0.511, 5.917], [1.034, 1.442, 4.754], [3.724, 9.239, 3.423], [9.38, 9.1, 1.694], [4.514, 9.188, 6.492], [4.927, 4.361, 0.245], [6.68, 4.787, 8.779], [6.385, 1.702, 0.957], [2.725, 3.369, 1.677], [6.925, 7.36, 7.412], [3.043, 3.065, 6.408], [5.336, 1.25, 6.755], [8.252, 6.458, 2.371]], "Zn": [[8.034, 0.113, 8.17], [6.772, 2.658, 3.862], [9.191, 1.729, 10.579], [3.019, 8.584, 0.517], [2.815, 7.095, 4.692]]}}, "run_times": ["melt and quench on the learned potential PET-MAD-S 1.6 (with VASP's single points, to correct its pressure), 6 runs (95 to 103 atoms): 5,088 to 7,141 s each on 4 vCPUs (AMD EPYC).", "r²SCAN+rVV10 relaxation in VASP, 6 runs (95 to 103 atoms): 635 to 1,843 s each on 16 vCPUs (AMD EPYC, Intel Xeon).", "r²SCAN response to a field in VASP, 4 runs (95 to 103 atoms): 1,319 to 2,230 s each on 16 vCPUs (AMD EPYC).", "r²SCAN+rVV10 force constants in VASP, 4 runs (95 to 103 atoms): 1,155 to 1,371 s each on 16 vCPUs (AMD EPYC).", "r²SCAN+rVV10 elastic constants in VASP, 6 runs (95 to 103 atoms): 1,579 to 2,311 s each on 16 vCPUs (AMD EPYC, Intel Xeon).", "HSE06 levels in VASP, 4 runs (95 to 103 atoms): 114 to 189 s each on 16 vCPUs (AMD EPYC, Intel Xeon).", "r²SCAN optical spectrum in VASP, 4 runs (95 to 103 atoms): 604 to 808 s each on 16 vCPUs (AMD EPYC).", "r²SCAN response to a field in VASP (again, by damped steps, as the Born charges had missed their sum rule) (102 atoms): 2,677 s on 16 vCPUs (AMD EPYC)."]}